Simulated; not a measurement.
{"formula": "Y2ScRhAl3Si2", "space_group": "Amm2", "property": "Bader charges", "method": {"name": "r²SCAN, with Bader's analysis of the density", "program": "our DFT code", "known_error": "In our tests on over 100 crystals, our DFT code's and VASP's mean charges of an element differed by 0.01 e in the median, and by about 0.3 e at most, in perchlorates, where our DFT code's match a calculation with all the electrons."}, "notes": ["Sites are numbered by element in the order of the structure's list, and are given only where an element's atoms differ by 0.05 e or more.", "A Bader charge is not an oxidation state: in a salt it's usually smaller, and in an alloy it also counts how the atoms share the space.", "Our own script averages the atoms' charges, and gives any maximum of the density on a bond between two like atoms of a non-metal or metalloid to those atoms.", "Electrons between the atoms, as in an electride, count as an atom's unless the density has a maximum there."], "structure": {"cell": {"a": 4.179, "b": 11.687, "c": 6.821}, "sites": [["Y", "4d", 0, 0.2084, 0], ["Sc", "2a", 0, 0, 0.3763], ["Rh", "2a", 0, 0, 0.7759], ["Al", "2b", 0.5, 0, 0.0244], ["Al", "4e", 0.5, 0.1164, 0.6688], ["Si", "4e", 0.5, 0.1611, 0.2907]], "relaxed_in": "r²SCAN", "starting_structure": "a calculated one from the Open Quantum Materials Database"}, "values": {"mean_charges_e": {"Y": 1.58, "Sc": 1.53, "Rh": -3.54, "Al": 1.23, "Si": -2.42}, "charges_of_unlike_sites_e": {"Al1": 1.13, "Al2": 1.28}, "mean_basin_volumes_Å3": {"Y": 15.2, "Sc": 11.7, "Rh": 32.6, "Al": 10.8, "Si": 29.7}}, "ground_state": {"method": "r²SCAN", "program": "our DFT code", "energy_above_hull_meV_per_atom": 7, "magnetic_order": "none"}, "run_times": {"this_property": ["Our DFT code, r²SCAN single point with Bader charges (9 atoms, 540 k-points): 36 s on 4 vCPUs (AMD EPYC)."]}}